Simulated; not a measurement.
{"formula": "RbNa2SbF6", "space_group": "R3", "property": "effective masses", "method": {"name": "r²SCAN without spin–orbit coupling or phonons, as the bare bands' conductivity masses, averaged over each edge's carriers at 300 K", "program": "The DFT code and BoltzTraP2 26.3.1", "known_error": "We have no test on bands as narrow as its holes', whose masses depend strongly on the functional, and whose real carriers often hop as small polarons, while in our tests the electrons' masses of 12 semiconductors were 8% off HSE06's."}, "notes": ["A carrier's mass is the harmonic mean over directions.", "The distance to the next band is the least at one k-point, among the states within 0.1 eV of the edge.", "Spin–orbit coupling on its heavy atoms can change the masses markedly.", "Coordinates of k are in the reciprocal axes of the conventional cell.", "The remaining notes are on the crystal's structure and ground state.", "The gap of a halide in r²SCAN is typically 25 to 35% too narrow, by our tests."], "values": {"electron_mass_mₑ": 0.97, "electron_masses_by_direction_mₑ": {"in the ab plane": 1.3, "along c": 0.65}, "electron_density_of_states_mass_mₑ": 1.0, "effective_density_of_conduction_states_at_300_K_per_cm3": 2.6e+19, "conduction_bottom_at": "zone-boundary point k = (0, 0, 1.5)", "distance_to_the_next_conduction_band_eV": 0.95, "hole_mass_mₑ": 8.9, "hole_masses_by_direction_mₑ": {"in the ab plane": 10, "along c": 6.9}, "hole_density_of_states_mass_mₑ": 21, "effective_density_of_valence_states_at_300_K_per_cm3": 2.4e+21, "valence_top_at": "near k = (0, 0.39, 1.38)", "distance_to_the_next_valence_band_eV": 1.92}, "structure": {"cell": {"a": 6.178, "c": 14.504}, "sites": [["Rb", "3a", 0, 0, 0], ["Na", "3a", 0, 0, 0.2337], ["Na", "3a", 0, 0, 0.7501], ["Sb", "3a", 0, 0, 0.5256], ["F", "9b", 0.0067, 0.3705, 0.4902], ["F", "9b", 0.1222, 0.7186, 0.2897]], "relaxed_in": "r²SCAN", "starting_structure": "a calculated one from the Alexandria database"}, "ground_state": {"method": "r²SCAN", "program": "dft", "energy_above_hull_meV_per_atom": 41, "magnetic_order": "none"}, "run_times": {"this_property": ["r²SCAN single point with band energies, 2 runs (10 atoms, 4×4×4 k-mesh): 6 s (bands at 1 k-point) and 16 s (bands at 60 k-points) on 4 vCPUs (Intel Xeon).", "r²SCAN single point with band energies, 4 runs (10 atoms, 4×4×4 k-mesh): from 6 s (bands at 202 k-points) to 8 s (bands at 320 k-points) on 16 vCPUs, summing to 27 s.", "BoltzTraP2, band interpolation and Boltzmann transport (10 atoms, 2 bands, 517 irreducible k-points): 5 s on 4 vCPUs (AMD EPYC).", "Together these used 9.0 vCPU-minutes."]}}